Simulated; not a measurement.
{"formula": "Sr3Y3ScTe8", "space_group": "R-3m", "property": "electric field gradients and quadrupole couplings", "method": {"name": "r²SCAN+rVV10", "program": "dft", "known_error": "In our tests on 74 crystals, 83 quadrupole couplings of various elements lay typically 10% from the measured ones, and within 25% four times in five, though small ones can be far off."}, "notes": ["The gradients are for atoms at rest. Vzz is the tensor's principal value of largest size. A coupling is the size of eQVzz/h, for the isotope's tabulated quadrupole moment Q (Stone, IAEA, INDC(NDS)-0833, 2021). A site's number counts its element's sites in the structure's order.", "Spin–orbit coupling is left out, which can move the gradients at and beside Te. In our tests it moved some heavy elements' by next to nothing, and Bi's in Bi₂Se₃ by over half."], "caution": "Some of these results are doubtful; see the notes after them.", "structure": {"cell": {"a": 8.789, "c": 22.682}, "sites": [["Sr", "9d", 0.5, 0, 0.5], ["Y", "9e", 0.5, 0, 0], ["Sc", "3a", 0, 0, 0], ["Te", "6c", 0, 0, 0.2559], ["Te", "18h", 0.1639, 0.8361, 0.0752]], "relaxed_in": "r²SCAN+rVV10", "starting_structure": "a calculated one from the Alexandria database"}, "values": {"sites": {"Sr": {"Vzz_1e21_V_per_m2": -1.12, "asymmetry": 0.38, "isotope": "87Sr", "quadrupole_coupling_size_MHz": 8.23, "highest_NQR_line_MHz": 1.36}, "Y": {"Vzz_1e21_V_per_m2": 1.05, "asymmetry": 0.23}, "Sc": {"Vzz_1e21_V_per_m2": -0.35, "asymmetry": 0.0, "Vzz_axis": "along c", "isotope": "45Sc", "quadrupole_coupling_size_MHz": 1.88, "highest_NQR_line_MHz": 0.403}, "Te1": {"Vzz_1e21_V_per_m2": 1.22, "asymmetry": 0.0}, "Te2": {"Vzz_1e21_V_per_m2": 1.8, "asymmetry": 0.24}}}, "ground_state": {"method": "r²SCAN+rVV10", "program": "dft", "energy_above_hull_meV_per_atom": 42, "magnetic_order": "none"}, "notes_on_the_results": {"notes": ["At Sr, Y, Te1 and Te2, a coarser mesh of k-points may change the gradient by up to a quarter, or by 0.04 × 10²¹ V/m² where it is small.", "The remaining notes are on the crystal's structure and ground state.", "The ground state's Fermi level lies about 0.8 eV above a gap of about 1.1 eV, with 2 electrons between them for every 15 atoms."]}, "run_times": {"this_property": ["r²SCAN+rVV10 single point with electric field gradients, 2 runs (15 atoms): 20 s (6×6×6 k-mesh) and 25 s (432 k-points) on 16 vCPUs (Intel Xeon)."]}}